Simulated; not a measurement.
{"formula": "CdRh2S4", "space_group": "Fd-3m", "property": "band gap", "method": {"name": "HSE06, without phonons or spin–orbit coupling, but for the values that name the coupling", "program": "dft", "known_error": "In our tests on 13 compounds of Ru, Rh or Os without moments, to which it gave under 2.3 eV, HSE06's gap was always wider than the measured one, by 0.35 eV on average."}, "notes": ["HSE06's band edges were sought on its k-mesh, at points where the ground state's bands lie at or near their edges, and where its own levels pointed to a narrower gap. So a place that symmetry doesn't fix is usually taken from those bands, and is only rough.", "Coordinates of k are in the reciprocal axes of the conventional cell."], "values": {"band_gap_eV": 1.94, "gap_type": "indirect", "valence_top_at": "near k = (0.5, 0.5, 0)", "conduction_bottom_at": "near k = (0.89, 0, 0)", "least_direct_gap_eV": 2.12, "least_direct_gap_at": "near k = (0.89, 0, 0)", "band_gap_with_spin_orbit_eV": 1.94}, "structure": {"origin_choice": 2, "cell": {"a": 10.201}, "sites": [["Cd", "8a", 0.125, 0.125, 0.125], ["Rh", "16d", 0.5, 0.5, 0.5], ["S", "32e", 0.2677, 0.2677, 0.2677]], "relaxed_in": "r²SCAN", "starting_structure": "a guess, made by putting other elements into a structure that a learned potential had relaxed, and scaling its cell"}, "ground_state": {"method": "r²SCAN", "program": "dft", "energy_above_hull_meV_per_atom": 0, "band_gap_eV": 1.07, "magnetic_order": "none"}, "notes_on_the_results": {"notes": ["Spin–orbit coupling doesn't change the gap in r²SCAN on this structure, and so is taken not to change HSE06's."]}, "run_times": {"this_property": ["HSE06 single point with band energies (14 atoms, 4×4×4 k-mesh, bands at 2 k-points): 25 s on 16 vCPUs (AMD EPYC).", "r²SCAN+SOC single point with band energies (14 atoms, 4×4×4 k-mesh, with a search for the band edges over many further k-points): 10 s on 16 vCPUs (AMD EPYC).", "Together these used 9.3 vCPU-minutes.", "Of these, the runs added for a study of the band edges with spin–orbit coupling (methods run: r²SCAN+SOC) used 2.7 vCPU-minutes.", "A calculation may also rest on runs that weren't added for it."]}}